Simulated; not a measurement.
{"formula": "YOF", "space_group": "R-3m", "property": "a dopant's or impurity's charge states, levels and formation energy", "of": {"defect": "Zn on Y's site"}, "series": ["Guests on Y's site in YOF (R-3m)", "Zn on Y's site in different crystals"], "results": {"r²SCAN": {"method": {"name": "r²SCAN supercell at one k-point, searched from several starting structures in PBEsol, corrected for its size, and set against HSE06's band edges, with the energies of the states that are stable or nearly so from a larger supercell of 132 atoms", "program": "VASP 6.6.1 for the supercells and the alignment of the band edges, and our DFT code for the host's permittivities, gap in HSE06 and competing phases, with our own scripts for the search, the relaxations and the size correction", "known_error": "As it's run here, 23 levels of single acceptors were 0.20 eV from measured ones on average, or 48% of their mean depth, and mostly too deep. It gave no value for 1 more, which may be the harder ones. The tests of the method as it's run here weren't blind: the calculation, and our rules for which values count, were refined after results on those cases had been seen, though nothing was fitted to them. With earlier builds and no larger supercell, a blind test missed our pass mark on 15 acceptors, whose depths were 0.20 eV from measured ones on average (75% of the mean depth), and mostly too large. Formation energies were checked only for 8 interstitial 3d metals in Si, and were 0.43 eV (16%) from measured ones on average, and mostly too low.", "formation_energies": "They are VASP's, all lowered by 0.06 eV, which is our DFT code's difference from it on single points at a charge of −1, each with its own elements. That is because VASP's PAW files here are lighter. At a charge of +2 the shifted energy still lies about 0.11 eV above our DFT code's."}, "values": {"host_band_gap_in_HSE06_eV": 6.64, "stable_charges": [1, -1], "further_charges_may_be_stable": true, "transition_levels": [{"charges": "+1/-1", "above_valence_band_eV": 1.39, "below_conduction_band_eV": 5.25}], "formation_energy_with_fermi_level_at_valence_band_top_eV": {"+1": 1.25, "0": 2.84, "-1": 4.02}, "formation_energy_with_fermi_level_in_mid_gap_eV": 0.7, "growth_for_these_energies": {"favours_the_defect": "most", "chemical_potentials_from_elements_at_0_K_eV": {"Zn": -2.18, "Y": -8.27}, "in_equilibrium_with": ["O₂ gas at 1000 K and 1 bar", "solid ZnO from the Materials Project", "solid Y₃O₂F₅ (structure by analogy)"]}, "capture_of_a_carrier": {"charge_before": 0, "captures": "electron", "zero_phonon_line_eV": 5.46, "relaxation_energy_eV": 1.06, "mean_phonon_energy_meV": 53, "huang_rhys_factor": 20.0, "classical_barrier_to_nonradiative_capture_eV": 4.56, "emission_peak_if_radiative_eV": 4.4, "emission_width_at_300_K_eV": 0.63}}, "bader_charges": {"method": "Bader's partition of r²SCAN's density in our DFT code, on VASP's structures and spins, in units of e. They are usually much smaller than formal charges.", "by_the_cell's_charge": {"+2": {"guest": 1.42, "atom_that_it_replaces": 2.29, "nearest_neighbours": [{"element": "O", "count": 3, "mean_charge": -1.04, "in_the_perfect_crystal": -1.44}, {"element": "F", "count": 2, "mean_charge": -0.83, "in_the_perfect_crystal": -0.85}]}, "+1": {"guest": 1.42, "atom_that_it_replaces": 2.29, "nearest_neighbours": [{"element": "O", "count": 3, "mean_charge": -1.17, "in_the_perfect_crystal": -1.44}, {"element": "F", "count": 2, "mean_charge": -0.83, "in_the_perfect_crystal": -0.85}]}, "−1": {"guest": 1.33, "atom_that_it_replaces": 2.29, "nearest_neighbours": [{"element": "O", "count": 4, "mean_charge": -1.41, "in_the_perfect_crystal": -1.44}]}, "−3": {"guest": 0.17, "atom_that_it_replaces": 2.29, "nearest_neighbours": [{"element": "O", "count": 4, "mean_charge": -1.43, "in_the_perfect_crystal": -1.44}, {"element": "F", "count": 4, "mean_charge": -0.86, "in_the_perfect_crystal": -0.85}]}}}, "second_code": {"method": "Our DFT code repeated the stable states in r²SCAN as single points on VASP's structures and spins, with its own PAW files and its own energies of the elements. It then searched each for a lower electronic state, with the spin free and the atoms held. The structures, the band edges, any change in a larger supercell and any hydrogen-like estimate are taken from the first calculation, so those aren't checked.", "levels_above_valence_band": {"(+1/−1)": {"VASP_eV": 1.39, "dft_eV": 1.41, "difference_as_percent_of_the_gap": 0.4}}, "formation_energy_from_the_elements_in_mid_gap": {"VASP_eV": 6.84, "dft_eV": 6.78, "difference_as_percent": -0.9}, "search_by_charge": {"+2": "It found no state more than 0.05 eV lower.", "+1": "It found no state more than 0.05 eV lower.", "−1": "It found no state more than 0.05 eV lower.", "−3": "It found no state more than 0.05 eV lower."}}, "g0w0": {"method": "Our DFT code ran G₀W₀ from r²SCAN, without spin–orbit coupling, on the host's own cell, with a k-mesh of 8×8×4, and on the defect's closed shells, with the supercell's 66 sites and one k-point. A closed shell's quasiparticle gives the level with the atoms held, and our own code corrects that for the cell's size, taking its charge as a point. VASP's energy of the relaxation that follows is added where an electron leaves, and subtracted where one arrives. A level that takes several electrons at once is the mean of its steps. These levels weren't converged in the cell's size or checked against measurements, and a d or f level can depend strongly on the functional from which G₀W₀ starts.", "host's_gap_eV": 7.62, "levels": {"(+1/−1)": {"r²SCAN's_level_as_percent_of_HSE06's_gap": 21, "no_value_in_G₀W₀": "Some of the charge went to a band."}}}}, "HSE06": {"method": {"name": "HSE06 supercell at one k-point, with the atoms relaxed from where r²SCAN left them after a search in PBEsol, and also from where the other hybrid did, and corrected for its size, with r²SCAN's changes of energy in a larger supercell of 132 atoms", "program": "Our DFT code, after the semilocal runs in VASP 6.6.1, with our own scripts for the search, the relaxations and the size correction", "known_error": "As it's run here, 22 levels of single acceptors were 0.12 eV from measured ones on average, or 29% of their mean depth. It gave no value for 2 more, which may be the harder ones. The tests of the method as it's run here weren't blind: the calculation, and our rules for which values count, were refined after results on those cases had been seen, though nothing was fitted to them."}, "values": {"host_band_gap_eV": 6.64, "stable_charges": null, "transition_levels": [{"charges": "+1/-1", "above_valence_band_eV": 1.54, "below_conduction_band_eV": 5.1}, {"charges": "-1/-3", "above_valence_band_eV": null, "below_conduction_band_eV": null}]}}, "DD-RSH-CAM": {"method": {"name": "DD-RSH-CAM supercell at one k-point, with the atoms relaxed from where r²SCAN left them after a search in PBEsol, and also from where the other hybrid did, and corrected for its size, with r²SCAN's changes of energy in a larger supercell of 132 atoms", "program": "Our DFT code, after the semilocal runs in VASP 6.6.1, with our own scripts for the search, the relaxations and the size correction", "known_error": "As it's run here, 20 levels of single acceptors were 0.53 eV from measured ones on average, or 122% of their mean depth, and mostly too deep. We count that as a miss. It gave no value for 4 more, which may be the harder ones. The tests of the method as it's run here weren't blind: the calculation, and our rules for which values count, were refined after results on those cases had been seen, though nothing was fitted to them."}, "values": {"host_band_gap_eV": 8.52, "stable_charges": null, "transition_levels": [{"charges": "+1/-1", "above_valence_band_eV": 2.81, "below_conduction_band_eV": 5.71}, {"charges": "-1/-3", "above_valence_band_eV": null, "below_conduction_band_eV": null}]}}}, "agreement": "This defect has no settled list of stable charges in HSE06 or DD-RSH-CAM, so the functionals aren't compared on those, or on whether it has donor or acceptor levels. The one level that can be compared is (+1/−1): r²SCAN, HSE06 and DD-RSH-CAM put it 21%, 23% and 33% of the way up their gaps, and differ by 12% of the gap. Levels that aren't settled in HSE06 and DD-RSH-CAM are left out of this comparison, and may differ more. These results aren't independent: the hybrids start from r²SCAN's structures and spins, or from each other's, and try no other charge, and r²SCAN takes HSE06's band edges.", "formation_energy_from_the_elements_in_mid_gap": {"about": "The guest comes from its element at 0 K, and any atom that it replaces returns to its own, so no compound limits their chemical potentials. The Fermi level is in the middle of HSE06's gap, and each method has its own lowest charge there. The elements have r²SCAN's structures and magnetic orders in each method, but for weak moments and moves worth under 0.05 eV, and any change that r²SCAN found in a larger supercell is added in each. Unless it's noted otherwise, the r²SCAN and rev-vdW-DF2 values are VASP's, shifted by our DFT code's difference from it on single points in r²SCAN. The HSE06 value comes from the same code and supercells as its levels, with no dispersion forces. The rev-vdW-DF2 value comes from single points in VASP on r²SCAN's structures and spins, at each charge within 0.5 eV of the lowest in r²SCAN. HSE06's and rev-vdW-DF2's formation energies haven't been checked against measurements. HSE06's value rests on elemental Y, and a hybrid is poorly suited to a metal with partly filled d bands.", "r²SCAN": {"program": "VASP, shifted towards our DFT code", "charge": -1, "energy_eV": 6.78}, "HSE06": {"program": "our DFT code", "charge": -1, "energy_eV": 6.63, "by_charge_with_fermi_level_at_valence_band_top_eV": {"+1": 6.87, "−1": 9.95}}, "rev-vdW-DF2": {"program": "VASP, shifted towards our DFT code", "charge": -1, "energy_eV": 6.52}, "agreement": {"on_the_sign": "they agree", "spread_eV": 0.26, "spread_as_percent_of_the_mean_size": 4}}, "explaining_quantities": {"about": "These are for the first supercell, and the charges that came out stable, except those whose energy is only an estimate. Each functional relaxes from the last one's structure, and stops once it's predicted to gain under 8 meV more (16 in r²SCAN, after its first step), so distances may be a few hundredths of an Å off its own minimum, or still the last one's. One k-point can split bonds that should be equal, by as much as 6% for a soft centre in a narrow gap, and so a splitting of that size doesn't show a real distortion. A guest's move off its site may be false too. Orbitals are Kohn–Sham ones at the supercell's one k-point, which misses the band edges, and count from that functional's own valence-band top with no correction for the cell's charge, so they aren't transition levels. The nearest atoms needn't all be bonded.", "host_band_edges_on_r²SCAN's_structure_with_the_mean_potentials_aligned": {"r²SCAN": {"valence_band_top_eV": 0.0, "conduction_band_bottom_eV": 5.5}, "HSE06": {"valence_band_top_eV": -0.74, "conduction_band_bottom_eV": 5.89}}, "host_static_permittivity_in_r²SCAN_principal_values": [11.8, 12.6, 12.6], "r²SCAN": {"moments_and_shares": "within VASP's atomic spheres", "nearest_atoms_of_the_replaced_atom_Å": {"O": [2.26, 2.26, 2.26, 2.27], "F": [2.42, 2.43, 2.43, 2.43]}, "by_charge": {"+2": {"is_settled": false, "nearest_atoms_Å": {"O": [2.0, 2.01, 2.12, 2.61], "F": [2.07, 2.11, 2.75, 2.8]}, "guest_off_its_site_Å": 0.62, "largest_move_of_a_host_atom_Å": 1.27, "the_cell's_moment_μB": 1, "moment_on_the_guest_μB": 0.0, "highest_filled_orbital": {"eV": 0.0, "percent_on_the_guest": 1}, "lowest_empty_orbital": {"eV": 0.55, "percent_on_the_guest": 1}}, "+1": {"nearest_atoms_Å": {"O": [2.0, 2.02, 2.03, 2.56], "F": [2.14, 2.18, 2.78, 2.82]}, "guest_off_its_site_Å": 0.5, "largest_move_of_a_host_atom_Å": 1.3, "the_cell's_moment_μB": 0, "highest_filled_orbital": {"eV": 0.32, "percent_on_the_guest": 1}, "lowest_empty_orbital": {"eV": 4.74, "percent_on_the_guest": 1}}, "-1": {"nearest_atoms_Å": {"O": [2.03, 2.03, 2.03, 2.1], "F": [2.89, 2.9, 2.91, 2.98]}, "guest_off_its_site_Å": 0.46, "largest_move_of_a_host_atom_Å": 0.28, "the_cell's_moment_μB": 0, "highest_filled_orbital": {"eV": 0.23, "percent_on_the_guest": 14}, "lowest_empty_orbital": {"eV": 5.62, "percent_on_the_guest": 2}}, "-3": {"is_settled": false, "no_atom_moved_in_this_functional": true, "nearest_atoms_Å": {"O": [2.52, 2.59, 2.62, 2.62], "F": [2.75, 2.8, 2.82, 2.83]}, "guest_off_its_site_Å": 0.01, "largest_move_of_a_host_atom_Å": 0.39, "the_cell's_moment_μB": 0, "highest_filled_orbital": {"eV": 4.15, "percent_on_the_guest": 60}, "lowest_empty_orbital": {"eV": 5.69, "percent_on_the_guest": 1}}}}, "HSE06": {"moments_and_shares": "Hirshfeld's and Voronoi's, in our DFT code", "nearest_atoms_of_the_replaced_atom_Å": {"O": [2.26, 2.26, 2.26, 2.26], "F": [2.43, 2.43, 2.43, 2.43]}, "by_charge": {"+3": {"is_settled": false, "nearest_atoms_Å": {"O": [1.93, 2.1, 2.32, 2.36], "F": [1.99, 2.17, 2.17, 3.11]}, "guest_off_its_site_Å": 0.71, "largest_move_of_a_host_atom_Å": 0.9, "the_cell's_moment_μB": 0, "highest_filled_orbital": {"eV": 0.29, "percent_on_the_guest": 2}, "lowest_empty_orbital": {"eV": 6.05, "percent_on_the_guest": 0}}, "+2": {"is_settled": false, "nearest_atoms_Å": {"O": [2.01, 2.02, 2.14, 2.6], "F": [2.08, 2.08, 2.78, 2.82]}, "guest_off_its_site_Å": 0.65, "largest_move_of_a_host_atom_Å": 1.25, "the_cell's_moment_μB": 1, "moment_on_the_guest_μB": 0.01, "highest_filled_orbital": {"eV": 0.0, "percent_on_the_guest": 0}, "lowest_empty_orbital": {"eV": 2.42, "percent_on_the_guest": 0}}, "+1": {"is_settled": false, "nearest_atoms_Å": {"O": [2.0, 2.03, 2.04, 2.55], "F": [2.16, 2.18, 2.78, 2.82]}, "guest_off_its_site_Å": 0.49, "largest_move_of_a_host_atom_Å": 1.3, "the_cell's_moment_μB": 0, "highest_filled_orbital": {"eV": 0.3, "percent_on_the_guest": 1}, "lowest_empty_orbital": {"eV": 6.52, "percent_on_the_guest": 2}}, "-1": {"is_settled": false, "nearest_atoms_Å": {"O": [2.03, 2.04, 2.04, 2.09], "F": [2.89, 2.91, 2.92, 3.0]}, "guest_off_its_site_Å": 0.46, "largest_move_of_a_host_atom_Å": 0.28, "the_cell's_moment_μB": 0, "highest_filled_orbital": {"eV": 0.09, "percent_on_the_guest": 8}, "lowest_empty_orbital": {"eV": 6.76, "percent_on_the_guest": 1}}, "-3": {"is_settled": false, "nearest_atoms_Å": {"O": [2.53, 2.61, 2.63, 2.64], "F": [2.76, 2.79, 2.82, 2.83]}, "guest_off_its_site_Å": 0.02, "largest_move_of_a_host_atom_Å": 0.39, "the_cell's_moment_μB": 0, "highest_filled_orbital": {"eV": 4.58, "percent_on_the_guest": 53}, "lowest_empty_orbital": {"eV": 6.79, "percent_on_the_guest": 2}}}}, "DD-RSH-CAM": {"moments_and_shares": "Hirshfeld's and Voronoi's, in our DFT code", "nearest_atoms_of_the_replaced_atom_Å": {"O": [2.26, 2.26, 2.26, 2.26], "F": [2.43, 2.43, 2.43, 2.43]}, "by_charge": {"+3": {"is_settled": false, "nearest_atoms_Å": {"O": [1.94, 2.1, 2.28, 2.36], "F": [1.98, 2.16, 2.16, 3.14]}, "guest_off_its_site_Å": 0.69, "largest_move_of_a_host_atom_Å": 0.91, "the_cell's_moment_μB": 0, "highest_filled_orbital": {"eV": 0.17, "percent_on_the_guest": 2}, "lowest_empty_orbital": {"eV": 8.47, "percent_on_the_guest": 0}}, "+2": {"is_settled": false, "nearest_atoms_Å": {"O": [2.01, 2.02, 2.14, 2.62], "F": [2.04, 2.07, 2.83, 2.87]}, "guest_off_its_site_Å": 0.67, "largest_move_of_a_host_atom_Å": 1.3, "the_cell's_moment_μB": 1, "moment_on_the_guest_μB": 0.0, "highest_filled_orbital": {"eV": -0.01, "percent_on_the_guest": 0}, "lowest_empty_orbital": {"eV": 5.12, "percent_on_the_guest": 0}}, "+1": {"is_settled": false, "nearest_atoms_Å": {"O": [2.0, 2.04, 2.05, 2.55], "F": [2.16, 2.16, 2.83, 2.86]}, "guest_off_its_site_Å": 0.5, "largest_move_of_a_host_atom_Å": 1.35, "the_cell's_moment_μB": 0, "highest_filled_orbital": {"eV": 0.21, "percent_on_the_guest": 1}, "lowest_empty_orbital": {"eV": 8.63, "percent_on_the_guest": 1}}, "-1": {"is_settled": false, "nearest_atoms_Å": {"O": [2.04, 2.04, 2.04, 2.08], "F": [2.91, 2.92, 2.93, 3.03]}, "guest_off_its_site_Å": 0.46, "largest_move_of_a_host_atom_Å": 0.28, "the_cell's_moment_μB": 0, "highest_filled_orbital": {"eV": 0.0, "percent_on_the_guest": 5}, "lowest_empty_orbital": {"eV": 8.65, "percent_on_the_guest": 1}}, "-3": {"is_settled": false, "nearest_atoms_Å": {"O": [2.56, 2.65, 2.67, 2.68], "F": [2.8, 2.82, 2.83, 2.85]}, "guest_off_its_site_Å": 0.04, "largest_move_of_a_host_atom_Å": 0.42, "the_cell's_moment_μB": 0, "highest_filled_orbital": {"eV": 5.15, "percent_on_the_guest": 55}, "lowest_empty_orbital": {"eV": 8.67, "percent_on_the_guest": 2}}}}}, "structure": {"host": {"relaxed_in": "r²SCAN", "relaxed_by": "our DFT code", "cell": {"a": 3.796, "c": 18.899}, "sites": [["Y", "6c", 0, 0, 0.2415], ["O", "6c", 0, 0, 0.1213], ["F", "6c", 0, 0, 0.3695]], "starting_structure": "a measured one from the Crystallography Open Database"}, "defect_in_r²SCAN": {"supercell_vectors_Å": [[7.592, -6.575, 0.0], [-7.592, -2.192, 6.3], [-1.898, -7.671, -6.3]], "the_16_nearest_atoms_from_the_guest_by_charge_Å": {"+2, not settled": [["O", 1.35, 1.25, -0.78], ["O", -0.39, -1.8, -0.8], ["F", -0.41, 0.29, 2.01], ["F", 1.63, -0.94, 0.95], ["O", -1.39, 0.82, -1.37], ["O", -0.71, 0.42, -2.48], ["F", -2.52, -0.78, 0.79], ["F", -0.58, 2.63, 0.78], ["Y", 1.45, -3.0, -0.27], ["Y", 3.35, 0.33, -0.25], ["Y", 1.46, -0.76, 3.24], ["Y", 1.52, 1.44, -3.06], ["Y", -0.48, -2.03, -3.08], ["Y", 1.37, 3.52, -0.23], ["Y", -2.37, -2.95, -0.24], ["O", 3.33, -1.84, -0.81]], "+1": [["O", -1.31, 0.76, -1.31], ["O", 1.47, 1.23, -0.66], ["O", -0.33, -1.89, -0.69], ["F", -0.36, 0.25, 2.09], ["F", 1.66, -0.97, 1.02], ["O", -0.49, 0.3, -2.49], ["F", -2.47, -0.88, 0.92], ["F", -0.48, 2.62, 0.92], ["Y", 1.51, -3.04, -0.18], ["Y", 3.42, 0.27, -0.16], ["Y", 1.53, 1.37, -2.93], ["Y", -0.41, -2.0, -2.96], ["Y", 1.52, -0.81, 3.31], ["Y", 1.45, 3.47, -0.12], ["Y", -2.29, -3.0, -0.15], ["O", 3.41, -1.91, -0.71]], "-1": [["O", -1.76, 1.01, -0.09], ["O", 0.0, -2.02, -0.11], ["O", 1.77, 1.0, -0.1], ["O", 0.0, 0.01, -2.1], ["F", -0.01, 2.4, 1.61], ["F", -2.09, -1.22, 1.61], ["F", 2.09, -1.21, 1.63], ["F", -0.01, 0.01, 2.98], ["Y", -1.9, 1.08, -2.4], ["Y", 0.0, -2.19, -2.41], ["Y", 1.91, 1.09, -2.4], ["Y", 1.85, 3.22, 0.48], ["Y", -3.73, 0.0, 0.47], ["Y", -1.87, 3.23, 0.46], ["Y", 1.89, -3.22, 0.46], ["Y", -1.88, -3.23, 0.44]], "-3, not settled": [["O", 0.01, -0.04, -2.52], ["O", -2.19, 1.24, -0.62], ["O", 2.2, 1.26, -0.63], ["O", 0.0, -2.54, -0.65], ["F", -0.03, 0.03, 2.75], ["F", 2.2, -1.28, 1.18], ["F", -2.23, -1.26, 1.19], ["F", -0.01, 2.55, 1.22], ["Y", -1.88, 1.07, -2.78], ["Y", 1.89, 1.09, -2.78], ["Y", 0.01, -2.21, -2.8], ["Y", 1.86, 3.28, 0.02], ["Y", -1.9, 3.27, 0.0], ["Y", 3.78, -0.02, -0.01], ["Y", -1.91, -3.28, -0.02], ["Y", 1.91, -3.28, -0.01]]}}}, "notes": {"on all the methods": ["Charges from +3 to −3 were calculated, in a supercell of 66 atoms whose images lie 10.0 Å apart. There, at one mean-value k-point, away from Γ, VASP relaxed 100 defect structures with PBEsol, and then, with r²SCAN, the best at each charge that the defect held. A relaxation stops, often at its first step in the second functional, once it is predicted to gain under 4 meV more in the first or 8 meV in the second (16 after its first step), and that gain is counted. One that runs out of steps may have up to 50 meV left. The size correction (after Kumagai and Oba) uses a static permittivity of 11.8 to 12.6 by axis. Of the structures in PBEsol, 56 began from random distortions, at charges of +2, +1, 0, −1, −2 and −3, and 23 of these came to no usable end. Where PBEsol left other forms near the best there, the lowest few were relaxed in r²SCAN too. Last, nine in PBEsol began from the best structure of a nearby charge. That stage found no clearly lower state that is counted. Since the first supercell's size can decide between close structures, two more of them, at charges of −2 and −3, were relaxed in r²SCAN in a larger one too. No clearly lower state came of that.", "Only the nearest neighbours are listed, so longer bonds may be left out.", "Every value leaves out spin–orbit coupling, which in r²SCAN hardly changes the host's gap.", "The host was relaxed with its symmetry kept. On a coarser k-mesh that both codes took, VASP's gap with the supercell's PAW files differs from our DFT code's in HSE06 by −0.002 eV (+0.0%), and in DD-RSH-CAM by +0.013 eV (+0.2%).", "DD-RSH-CAM's share of exact exchange comes from the electronic permittivity in r²SCAN, and wasn't made self-consistent. Fitted to the screening in the random-phase approximation on r²SCAN's bands, its inverse range is 1.47 Å⁻¹.", "The search can still miss a lower structure. In 91 settled defects of a random sample, twelve further random starting structures at each charge that they held lowered the least energy at some Fermi level by over 0.1 eV in 11, in r²SCAN's first supercell. The median of those falls was 0.4 eV (17% of the gap), and the largest 1.9 eV. Counting unstable charges too, 27 of 424 states fell by over 0.1 eV. This record's values include no such further random structures.", "To scale any error here, 0.1 eV is 1.5% of this crystal's gap in HSE06. The tests and other runs of ours that the methods' notes cite mostly used earlier builds of the programs."], "on r²SCAN": ["Aligned by the mean electrostatic potential, HSE06's valence-band top lies 0.74 eV below r²SCAN's, and its conduction-band bottom 0.39 eV above r²SCAN's, whose gap is 5.50 eV with the supercell's settings. Unless it is said below, a deep level stays put while those edges move, so its depth changes by that edge's shift.", "With r²SCAN, VASP also relaxed the states that are stable or nearly so in a larger supercell, of 132 atoms whose images lie 12.8 Å apart, and corrected them likewise. That changed their energies by +0.15 eV at +2, +0.06 eV at +1, +0.01 eV at 0, +0.02 eV at −1, +0.03 eV at −2 and 0.00 eV at −3. The results include those changes, while the structures and the relaxation that follows a capture are the first cell's. Any other charge takes the change of the nearest one that was repeated. Counting from the valence-band top, the first cell alone gave (+2/+1) at 0.79 eV; (+1/−1) at 1.41 eV; (−1/−3) at 6.35 eV. Not all of that is settled.", "The level (+1/−1) takes more than one electron at once (negative U), and there the charge 0 lies 0.20 eV higher.", "At a charge of −1, it has 4 O at 2.03 to 2.10 Å, where Y had 4 O at 2.26 Å and 4 F at 2.43 Å (of which 4 F are now 2.89 to 2.98 Å away), and lies 0.5 Å off the site. At a charge of +1, it has 3 O at 2.00 to 2.03 Å and 2 F at 2.14 to 2.18 Å, where Y had 4 O at 2.26 Å and 4 F at 2.43 Å (of which 1 O is now 2.56 Å away and 2 F are now 2.78 to 2.82 Å away), and lies 0.5 Å off the site, and one O atom has moved 1.3 Å off its site, and two O have formed a bond of 1.50 Å. At a charge of −3, it has 4 O at 2.52 to 2.62 Å and 4 F at 2.75 to 2.83 Å, where Y had 4 O at 2.26 Å and 4 F at 2.43 Å. At a charge of +2, with one unpaired electron and 88% of the atoms' spin on two O, it has 3 O at 2.00 to 2.12 Å and 2 F at 2.07 to 2.11 Å, where Y had 4 O at 2.26 Å and 4 F at 2.43 Å (of which 1 O is now 2.61 Å away and 2 F are now 2.75 to 2.80 Å away), and lies 0.6 Å off the site, and one O atom has moved 1.3 Å off its site, and two O have formed a bond of 1.36 Å.", "At a charge of 0 the defect can capture an electron from the conduction-band bottom, which frees 5.46 eV. The atoms then move, by 2.0 amu^½ Å in mass-weighted distance, and give 1.06 eV to phonons, so the emission peaks at 4.40 eV. Of that relaxation, 0.43 eV is the correction for the cell's size, mostly for the ions' polarisation beyond it. The motion and its forces are only those within the cell. By the forces that set off that motion, the phonons' mean energy is 53 meV, and so the Huang–Rhys factor is 20. That makes the band 0.56 eV wide at half its height in the cold, and 0.63 eV at 300 K. The two states' parabolas cross 4.6 eV up, which is the classical barrier to capture without light. Any error in HSE06's gap passes into these energies. This capture is at the level (0/−1), 1.18 eV above the valence-band top and 5.46 eV below the conduction-band bottom. That isn't among the levels above, since the state at a charge of 0 misses being stable by 0.20 eV where it comes nearest. In that state, with one unpaired electron and 52% of the atoms' spin on one O, it has 4 O at 1.98 to 2.05 Å, where Y had 4 O at 2.26 Å and 4 F at 2.43 Å (of which 4 F are now 2.86 Å away), and lies 0.4 Å off the site. Stiff modes rule the phonons' mean energy, so the Huang–Rhys factor is a lower bound. The electron is taken from its band's edge, though by this method it first traps itself in this crystal, by perhaps 0.66 eV, which would lower the zero-phonon line by as much. In our tests of an earlier version of this method in GaN, emission peaks were 0.15 to 0.9 eV too low, or 4 to 26% of its gap.", "At a charge of +2 the last hole lies on the host, is repelled by the defect, and is bound by less than the valence-band top moves from r²SCAN to HSE06, so that charge isn't counted. At a charge of −3, but for the move of the conduction-band bottom to HSE06's, electrons are bound hardly more deeply than in the perfect crystal, if at all, and may lie on the host. So that charge isn't counted. Whether a charge more positive than +1 is stable isn't known, since that turns on an energy that this method can't give. Whether a charge more negative than −1 is stable isn't known, since that turns on an energy that this method can't give.", "These numbers aren't settled, and are only for information. With the Fermi level at the valence-band top, the formation energy came out at 2.02 eV at a charge of +3, 0.54 eV at +2, 10.41 eV at −2 and 16.70 eV at −3. Counted from the valence-band top, the runs put the level (+2/+1) at 0.71 eV and the level (−1/−3) at 6.34 eV.", "F₂ and O₂ are taken as no richer than at 1000 K and 1 bar, and all else is at 0 K. With the Fermi level less than 2.62 eV below the conduction-band bottom its energy is below zero, so it would form until it had pushed the Fermi level back.", "HSE06 often makes so wide a gap too narrow, by a few tenths of an eV or, in the widest, by over 2 eV, so levels may lie further from one edge or both than is given, and one just inside the true gap may be missed. The edges' error also passes into the formation energies of charged states, and of those with a shallow or localised carrier.", "The chemical potentials rest on energies at 0 K in r²SCAN, by our DFT code, of the elements, the host and any competing phases, each relaxed within its symmetry and searched for lower magnetic states in small cells. Those phases were picked from lists of known and predicted crystals by earlier calculations and learned potentials' estimates, so one may have been missed. Unmeasured cells that seem to be only the host with a little of the guest weren't counted.", "The potentials depend on a compound of which our lists have no measured structure. If it isn't really so stable, the defect would usually cost less.", "Between the charges +2 and +1 this Zn's Bader charge changes by only 0.01 e, so the carriers that make that difference probably lie mostly on the host's atoms.", "Between the charges +1 and −1 this Zn's Bader charge changes by only 0.09 e, so the carriers that make that difference probably lie mostly on the host's atoms.", "This Zn has no valence electron left to give once the defect's charge is −1, so at +1 the further holes are on the host's atoms."], "on HSE06": ["Our DFT code then relaxed the perfect cell and eight of the defect's structures in HSE06, on the same lattice. The perfect cell's atoms moved by up to 0.01 Å, which gained 0.02 eV, and the defect's structures were given the same moves beforehand. The valence-band top and the gap of 6.64 eV are HSE06's by our DFT code for the crystal's own cell, whose atoms were relaxed likewise, but on a k-mesh and with its symmetry kept. That hardly changed the gap.", "The study in r²SCAN has these doubts. At a charge of +2 the last hole lies on the host, is repelled by the defect, and is bound by less than the valence-band top moves from r²SCAN to HSE06, so that charge isn't counted. At a charge of −3, but for the move of the conduction-band bottom to HSE06's, electrons are bound hardly more deeply than in the perfect crystal, if at all, and may lie on the host. So that charge isn't counted. Whether a charge more positive than +1 is stable isn't known, since that turns on an energy that this method can't give. Whether a charge more negative than −1 is stable isn't known, since that turns on an energy that this method can't give. The hybrid started only from its structures and what those became in the other hybrid, so a level beside a charge of −3 isn't settled here either.", "A charge of +3 isn't counted, since its last carriers may belong to the host, and stay near the defect only in so small a cell. But it may be a real state of the defect.", "A charge of +2 isn't counted, since in r²SCAN the last carrier at +2 lies on the host, and is repelled by the defect.", "At each structure's end our DFT code searched for a lower electronic state, with the net spin free. The atoms were held in that search, so it can miss a state that is lower only once they have moved. For the states that count it found none more than 0.03 eV lower.", "At a charge of +3 the defect was also relaxed from the structure and spin that it has in DD-RSH-CAM, which gave no clearly lower state that it holds tightly.", "With r²SCAN, VASP also relaxed the states that are stable or nearly so in a larger supercell, of 132 atoms whose images lie 12.8 Å apart, and corrected them likewise. That changed their energies by +0.15 eV at +2, +0.06 eV at +1, +0.01 eV at 0, +0.02 eV at −1, +0.03 eV at −2 and 0.00 eV at −3. HSE06 wasn't run in that cell, and its energies at those charges are given the same changes. Any other charge takes the change of the nearest one that was repeated.", "As the Fermi level rises through the gap, the defect's charge seems to go from +3 to +2, then +1, then −1, then −3. (+3/+2) isn't settled, and came out 0.55 eV above the valence-band top and 6.09 eV below the conduction-band bottom. (+2/+1) isn't settled, and came out 0.85 eV above the valence-band top and 5.79 eV below the conduction-band bottom. (+1/−1) lies 1.54 eV above the valence-band top and 5.10 eV below the conduction-band bottom. It takes more than one electron at once (negative U), and there the charge 0 lies 0.54 eV higher. (−1/−3) isn't settled, and came out 6.36 eV above the valence-band top and 0.28 eV below the conduction-band bottom. It takes more than one electron at once (negative U), and there the charge −2 lies 0.10 eV higher.", "Counting from the valence-band top, the study from r²SCAN's energies, in the same gap, has (+2/+1) at 0.71 eV; (+1/−1) at 1.39 eV; (−1/−3) at 6.34 eV. Not all of that study's levels are settled.", "At a charge of −1, it has 4 O at 2.03 to 2.09 Å, where Y had 4 O at 2.26 Å and 4 F at 2.43 Å (of which 4 F are now 2.89 to 3.00 Å away), and lies 0.5 Å off the site. At a charge of +1, it has 3 O at 2.00 to 2.04 Å and 2 F at 2.17 Å, where Y had 4 O at 2.26 Å and 4 F at 2.43 Å (of which 1 O is now 2.55 Å away and 2 F are now 2.78 to 2.82 Å away), and lies 0.5 Å off the site, and one O atom has moved 1.3 Å off its site, and two O have formed a bond of 1.48 Å. At a charge of −3, it has 4 O at 2.53 to 2.64 Å and 4 F at 2.76 to 2.83 Å, where Y had 4 O at 2.26 Å and 4 F at 2.43 Å. At a charge of +2, with one unpaired electron and 93% of the atoms' spin on two O, it has 3 O at 2.01 to 2.14 Å and 2 F at 2.08 Å, where Y had 4 O at 2.26 Å and 4 F at 2.43 Å (of which 1 O is now 2.60 Å away and 2 F are now 2.78 to 2.82 Å away), and lies 0.6 Å off the site, and one O atom has moved 1.3 Å off its site, and two O have formed a bond of 1.31 Å. At a charge of +3, it has 4 O at 1.93 to 2.36 Å and 3 F at 1.99 to 2.17 Å, where Y had 4 O at 2.26 Å and 4 F at 2.43 Å (of which 1 F is now 3.11 Å away), and lies 0.7 Å off the site, and 3 O atoms have moved 0.8 to 0.9 Å towards the defect's site, and two O have formed a bond of 1.42 Å.", "The defect's own relaxation in HSE06 gained 2.03 eV at +3, 0.07 eV at +2, 0.02 eV at +1, 0.05 eV at 0, 0.00 eV at −1, 0.01 eV at −2 and 0.01 eV at −3.", "That near the conduction-band bottom, and at so high a charge, (−1/−3) may not lie in the gap at all, given the error of the correction for the cell's size.", "HSE06 often makes so wide a gap too narrow, by a few tenths of an eV or, in the widest, by over 2 eV, so levels may lie further from one edge or both than is given, and one just inside the true gap may be missed.", "The search can miss holes that are trapped on separate anions, and the hybrid was given a further start for them only where its notes say so, on one choice of atoms. So a state with several holes may lie lower than any here, by some tenths of an eV or more, which would move or add levels on the valence band's side.", "This Zn has no valence electron left to give once the defect's charge is −1, so at +1 and +3 the further holes are on the host's atoms."], "on DD-RSH-CAM": ["Our DFT code then relaxed the perfect cell and eight of the defect's structures in DD-RSH-CAM, on the same lattice. The perfect cell's atoms moved by up to 0.01 Å, which gained 0.02 eV, and the defect's structures were given the same moves beforehand. The valence-band top and the gap of 8.52 eV are DD-RSH-CAM's by our DFT code for the crystal's own cell, whose atoms were relaxed likewise, but on a k-mesh and with its symmetry kept. That hardly changed the gap. DD-RSH-CAM's share of exact exchange falls from 100% at short range to 31% at long range, which is the inverse of the crystal's electronic permittivity, and is half way between at 0.3 Å.", "The study in r²SCAN has these doubts. At a charge of +2 the last hole lies on the host, is repelled by the defect, and is bound by less than the valence-band top moves from r²SCAN to HSE06, so that charge isn't counted. At a charge of −3, but for the move of the conduction-band bottom to HSE06's, electrons are bound hardly more deeply than in the perfect crystal, if at all, and may lie on the host. So that charge isn't counted. Whether a charge more positive than +1 is stable isn't known, since that turns on an energy that this method can't give. Whether a charge more negative than −1 is stable isn't known, since that turns on an energy that this method can't give. The hybrid started only from its structures and what those became in the other hybrid, so a level beside a charge of −3 isn't settled here either.", "A charge of +3 isn't counted, since its last carriers may belong to the host, and stay near the defect only in so small a cell. But it may be a real state of the defect.", "A charge of +2 isn't counted, since in r²SCAN the last carrier at +2 lies on the host, and is repelled by the defect.", "At each structure's end our DFT code searched for a lower electronic state, with the net spin free. The atoms were held in that search, so it can miss a state that is lower only once they have moved. For the states that count it found none more than 0.03 eV lower.", "At a charge of +3 the defect was also relaxed from the structure and spin that it has in HSE06, which gave the state that counts, whose gain on relaxing is from there.", "With r²SCAN, VASP also relaxed the states that are stable or nearly so in a larger supercell, of 132 atoms whose images lie 12.8 Å apart, and corrected them likewise. That changed their energies by +0.15 eV at +2, +0.06 eV at +1, +0.01 eV at 0, +0.02 eV at −1, +0.03 eV at −2 and 0.00 eV at −3. DD-RSH-CAM wasn't run in that cell, and its energies at those charges are given the same changes. Any other charge takes the change of the nearest one that was repeated.", "As the Fermi level rises through the gap, the defect's charge seems to go from +3 to +2, then +1, then −1, then −3. (+3/+2) isn't settled, and came out 1.72 eV above the valence-band top and 6.81 eV below the conduction-band bottom. (+2/+1) isn't settled, and came out 2.20 eV above the valence-band top and 6.33 eV below the conduction-band bottom. (+1/−1) lies 2.81 eV above the valence-band top and 5.71 eV below the conduction-band bottom. It takes more than one electron at once (negative U), and there the charge 0 lies 0.47 eV higher. (−1/−3) isn't settled, and came out 7.68 eV above the valence-band top and 0.85 eV below the conduction-band bottom. It takes more than one electron at once (negative U), and there the charge −2 lies 0.13 eV higher.", "Counting from the valence-band top, the study from r²SCAN's energies, in HSE06's gap of 6.6 eV, has (+2/+1) at 0.71 eV; (+1/−1) at 1.39 eV; (−1/−3) at 6.34 eV. That puts (+2/+1) 5.93 eV, (+1/−1) 5.25 eV and (−1/−3) 0.30 eV below HSE06's conduction-band bottom. Not all of that study's levels are settled.", "At a charge of −1, it has 4 O at 2.04 to 2.08 Å, where Y had 4 O at 2.26 Å and 4 F at 2.43 Å (of which 4 F are now 2.91 to 3.03 Å away), and lies 0.5 Å off the site. At a charge of +1, it has 3 O at 2.00 to 2.05 Å and 2 F at 2.16 Å, where Y had 4 O at 2.26 Å and 4 F at 2.43 Å (of which 1 O is now 2.55 Å away and 2 F are now 2.83 to 2.86 Å away), and lies 0.5 Å off the site, and one O atom has moved 1.3 Å off its site, and two O have formed a bond of 1.45 Å. At a charge of −3, it has 4 O at 2.56 to 2.68 Å and 4 F at 2.80 to 2.85 Å, where Y had 4 O at 2.26 Å and 4 F at 2.43 Å. At a charge of +2, with one unpaired electron and 95% of the atoms' spin on two O, it has 3 O at 2.01 to 2.14 Å and 2 F at 2.06 Å, where Y had 4 O at 2.26 Å and 4 F at 2.43 Å (of which 1 O is now 2.62 Å away and 2 F are now 2.83 to 2.87 Å away), and lies 0.7 Å off the site, and one O atom has moved 1.3 Å off its site, and two O have formed a bond of 1.28 Å. At a charge of +3, it has 4 O at 1.94 to 2.36 Å and 3 F at 1.98 to 2.16 Å, where Y had 4 O at 2.26 Å and 4 F at 2.43 Å (of which 1 F is now 3.14 Å away), and lies 0.7 Å off the site, and 3 O atoms have moved 0.8 to 0.9 Å off their sites, and two O have formed a bond of 1.41 Å.", "The defect's own relaxation in DD-RSH-CAM gained 0.04 eV at +3, 0.15 eV at +2, 0.06 eV at +1, 0.25 eV at 0, 0.02 eV at −1, 0.05 eV at −2 and 0.04 eV at −3.", "The following capture's numbers are only for information, and aren't settled, since one of its two states isn't counted as stable. At a charge of 0 the defect can capture an electron from the conduction-band bottom, which frees 6.18 eV. The atoms then move, by 3.2 amu^½ Å in mass-weighted distance, and give 1.71 eV to phonons, so the emission peaks at 4.47 eV. Of that relaxation, 0.45 eV is the correction for the cell's size, mostly for the ions' polarisation beyond it. The motion and its forces are only those within the cell. By the forces that set off that motion, the phonons' mean energy is 45 meV, and so the Huang–Rhys factor is 38. That makes the band 0.66 eV wide at half its height in the cold, and 0.78 eV at 300 K. The two states' parabolas cross 2.9 eV up, which is the classical barrier to capture without light. Any error in DD-RSH-CAM's gap passes into these energies. This capture is at the level (0/−1), 2.35 eV above the valence-band top and 6.18 eV below the conduction-band bottom. That isn't among the levels above, since the state at a charge of 0 misses being stable by 0.47 eV where it comes nearest. In that state, with one unpaired electron and 83% of the atoms' spin on one O, it has 4 O at 2.00 to 2.39 Å, where Y had 4 O at 2.26 Å and 4 F at 2.43 Å (of which 4 F are now 2.73 to 2.77 Å away).", "In our tests on oxides of Zn, Cd or main-group metals, DD-RSH-CAM's gap was usually wider than the measured one, in nine of them by 0.7 eV on average. So this gap may be too wide, and levels may lie nearer one edge or both than is given.", "The search can miss holes that are trapped on separate anions, and the hybrid was given a further start for them only where its notes say so, on one choice of atoms. So a state with several holes may lie lower than any here, by some tenths of an eV or more, which would move or add levels on the valence band's side.", "This Zn has no valence electron left to give once the defect's charge is −1, so at +1 and +3 the further holes are on the host's atoms."]}, "run_times": ["HSE06 single point, with a search for lower states, in our DFT code (66 atoms): 251 s on 8 vCPUs (AMD EPYC).", "HSE06 relaxation, with a search for lower states, in our DFT code, 10 runs (66 atoms): 174 to 3,623 s each on 8 vCPUs (AMD EPYC, Intel Xeon).", "HSE06 band edges of the host in our DFT code (6 atoms): 12 s on 16 vCPUs (AMD EPYC).", "HSE06 relaxation of the host's own cell in our DFT code (6 atoms): 43 s on 8 vCPUs (AMD EPYC).", "HSE06 band edges of the host in our DFT code (6 atoms): 22 s on 8 vCPUs (AMD EPYC).", "DD-RSH-CAM single point, with a search for lower states, in our DFT code, 2 runs (66 atoms): 221 to 415 s each on 8 vCPUs (AMD EPYC).", "DD-RSH-CAM relaxation, with a search for lower states, in our DFT code, 10 runs (66 atoms): 368 to 3,694 s each on 8 vCPUs (AMD EPYC, Intel Xeon).", "DD-RSH-CAM band edges of the host in our DFT code (6 atoms): 27 s on 16 vCPUs (AMD EPYC).", "DD-RSH-CAM relaxation of the host's own cell in our DFT code (6 atoms): 59 s on 8 vCPUs (AMD EPYC).", "DD-RSH-CAM band edges of the host in our DFT code (6 atoms): 104 s on 8 vCPUs (Intel Xeon).", "HSE06 single point of a reference in our DFT code, 2 runs (2 atoms): 28 to 32 s each on 8 vCPUs (AMD EPYC).", "r²SCAN single point, with a search for lower states, in our DFT code, 5 runs (66 atoms): 31 to 80 s each on 8 vCPUs (AMD EPYC, Intel Xeon).", "r²SCAN single point of a reference in our DFT code, 2 runs (2 atoms): 7 to 10 s each on 8 vCPUs (AMD EPYC).", "G₀W₀ of the host in our DFT code (6 atoms): 42 s on 16 vCPUs (AMD EPYC).", "G₀W₀ of a doped supercell in our DFT code, 2 runs (66 atoms): 63 to 129 s each on 16 vCPUs (AMD EPYC)."]}